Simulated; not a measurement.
{"formula": "Pd7Bi3", "space_group": "C2/m", "property": "optical response and colour of a metal", "method": {"name": "r²SCAN", "program": "dft", "known_error": "In our tests on 21 metals, its reflectance near 633 nm missed the measured one by 4 percentage points in the median, but by 19 to 28 in copper, TiN and AuAl₂, and in an earlier test by 38 in VN."}, "notes": ["The spectrum is that of independent particles, without local fields or spin–orbit coupling. The free electrons' damping isn't calculated, but taken as 0.1 eV. The transitions between bands are smeared by 0.1 eV, and their lifetimes, which would smooth peaks and dips, are left out.", "A reflectance is a flat surface's at normal incidence, and the colour is that of its mirror reflection in daylight. They and ε are means over polarisations. The film is free-standing and has that mean ε, and the sunlight is AM1.5G. The sphere is far smaller than the wavelength, and a value for a range is a mean over photon energy.", "The lowest plasmon is taken as the first energy at which ε₁ rises through zero with an ε₂ under 2, or under 5 if that zero is sharp. The strongest peak of energy loss can lie far higher. Over 8 eV ε₁ often grazes zero, so the plasmon can be many eV wide, and another zero could have counted. Its energy hasn't been tested against measurement."], "caution": "The crystal's structure or ground state is in some doubt; see the notes after the results.", "structure": {"cell": {"a": 15.257, "b": 4.211, "c": 5.87, "beta": 106.26}, "sites": [["Pd", "2a", 0, 0, 0], ["Pd", "4i", 0.1977, 0, 0.6252], ["Pd", "4i", 0.3983, 0, 0.1755], ["Pd", "4i", 0.4051, 0, 0.6835], ["Bi", "2c", 0, 0, 0.5], ["Bi", "4i", 0.1923, 0, 0.1467]], "relaxed_in": "r²SCAN", "starting_structure": "a calculated one from the Alexandria database"}, "values": {"unscreened_plasma_energy_of_free_electrons_eV": 3.62, "least_unscreened_plasma_energy_over_polarisations_eV": 3.55, "polarisation_of_plasmon_and_onset": "none, as they are those of the mean ε", "lowest_plasmon_eV": 12.83, "interband_onset_eV": null, "reflectance_percent": {"450 nm": 60, "550 nm": 61, "633 nm": 63, "650 nm": 63}, "permittivity_at_633_nm": {"ε1": -6.9, "ε2": 25}, "interband_ε2": {"0.5 eV": 94, "0.75 eV": 67, "1 eV": 45, "1.25 eV": 35, "1.5 eV": 29, "2 eV": 24, "3 eV": 11, "5 eV": 7.4}, "plasmonic_quality_−ε1/ε2_at_633_nm": 0.27, "colour_CIELAB": {"L*": 83, "a*": 0, "b*": 1, "C*": 1}, "sunlight_absorbed_by_an_opaque_piece_percent": 36, "daylight_through_a_10_nm_film_percent": 20, "width_of_hyperbolic_range_eV": 0.0, "absorption_of_a_small_sphere_in_water_um2_per_um3": {"400 to 700 nm": 15, "700 to 1350 nm": 4.4}, "mean_interband_ε2_from_800_to_2500_nm": 51}, "ground_state": {"method": "r²SCAN", "program": "dft", "energy_above_hull_meV_per_atom": 58, "magnetic_order": "none"}, "notes_on_the_results": {"notes": ["The free electrons' plasma energy is 3.62 eV (3.7 along b, 3.6 at 44° from a and 3.5 at 28° from c). The mean ε₁ first rises through zero at 11.41 eV, but with an ε₂ of 2.3 that is too damped to count as a plasmon. With such a loss a zero counts only if its width is under a fifth of its energy, and this one's width is 9.69 eV. The lowest zero that is sharp, or has little loss, is the plasmon at 12.83 eV.", "The mean ε₂ of the transitions between bands is already over 1 at 0.3 eV, the lowest energy that is looked at, so no onset is given. A clear window, in which it stays under 1 just above the plasmon, is looked for only where the plasmon lies under 5 eV.", "At 633 nm, depending on the polarisation, the reflectance runs from 61 to 66%, a contrast of 6 points by the unrounded values.", "The absorption of a small sphere of it in water has no strong, clear peak between 0.5 and 5 eV, but rises to 69 μm² per μm³ by 5 eV. The sphere's plasmon needs ε₁ near −3.5 and a small ε₂.", "From 1.43 eV to 1.81 eV, ε₁ is negative for one polarisation and positive for another. But to count as hyperbolic it has to be larger in size than ε₂ in both, and no such range is 0.05 eV wide. Within that stretch it comes nearest at 1.60 eV, where ε is −8.6 + 24i along b and 4.6 + 25i at 11° from c.", "The remaining notes are on the crystal's structure and ground state.", "Learned potentials relaxed some other structures of this formula and put them higher, and DFT didn't calculate them, so one may still be lower."]}, "run_times": {"this_property": ["r²SCAN single point with independent-particle optics (10 atoms, 360 k-points, 180-point k-mesh for the optics, 176 bands, k·p interpolation between the k-points): 39 s on 16 vCPUs (AMD EPYC)."]}}